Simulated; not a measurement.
{"formula": "AlP", "space_group": "P4_2/mnm", "property": "band gap", "method": {"name": "HSE06, without phonons or spin–orbit coupling, but for the values that name the coupling", "program": "dft", "known_error": "In our tests on 150 semiconductors to which it gave 1 to 4 eV, HSE06 missed the measured gap by 0.3 eV on average, and was up to about 1 eV too narrow in ionic ones."}, "notes": ["HSE06's band edges were sought on its k-mesh, at points where the ground state's bands lie at or near their edges, and where its own levels pointed to a narrower gap. So a place that symmetry doesn't fix is usually taken from those bands, and is only rough.", "Coordinates of k are in the reciprocal axes of the conventional cell."], "values": {"band_gap_eV": 2.51, "gap_type": "indirect", "valence_top_at": "near k = (0.07, 0.07, 0)", "conduction_bottom_at": "A", "least_direct_gap_eV": 2.58, "least_direct_gap_at": "near k = (0.04, 0.04, 0)", "band_gap_with_spin_orbit_eV": 2.51}, "measured": ["Measured on AlP (sphalerite, F-43m): band gap 2.5 eV (298 K).", "Measured on AlP (zincblende, F-43m): band gap 2.45 eV (298 K, indirect).", "Measured on AlP (zincblende, F-43m): smallest direct gap 3.63 eV (at zone centre, extrapolated to 0 K).", "Measured on AlP (zincblende, F-43m): smallest direct gap 3.62 eV (300 K, excitonic gap, photoluminescence).", "Measured on AlP (zincblende, F-43m): smallest direct gap 3.62 eV (298 K)."], "structure": {"cell": {"a": 6.643, "c": 3.898}, "sites": [["Al", "4f", 0.1721, 0.1721, 0], ["P", "4g", 0.1872, 0.8128, 0]], "relaxed_in": "r²SCAN", "starting_structure": "a calculated one from the Alexandria database"}, "ground_state": {"method": "r²SCAN", "program": "dft", "energy_above_hull_meV_per_atom": 72, "band_gap_eV": 2.16, "magnetic_order": "none"}, "notes_on_the_results": {"notes": ["Spin–orbit coupling doesn't change the gap in r²SCAN on this structure, and so is taken not to change HSE06's.", "The remaining notes are on the crystal's structure and ground state.", "The crystal lies 72 meV per atom above another structure of this formula, a measured one (COD 9008831) in space group F-43m."]}, "run_times": {"this_property": ["HSE06 single point with band energies (8 atoms, 54 k-points, bands at 3 k-points): 7 s on 16 vCPUs (AMD EPYC).", "r²SCAN+SOC single point with band energies (8 atoms, 48 k-points, with a search for the band edges over many further k-points): 9 s on 16 vCPUs (AMD EPYC).", "Together these used 4.3 vCPU-minutes.", "Of these, the runs added for a study of the band edges with spin–orbit coupling (methods run: r²SCAN+SOC) used 2.4 vCPU-minutes.", "A calculation may also rest on runs that weren't added for it."]}}